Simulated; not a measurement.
{"subject": "A step of wet etching: the Al–Sb bond of Al(OH)₂(H₂O)–SbH₂, attacked in water by H₃PO₄, with 3 further water molecules", "context": "The cluster is a free molecule that stands for one site of AlSb, with no lattice to hold it. A metal starts with at most four neighbours here, fewer than it has in many solids, and so may react far more easily than its film. Its levels include its uptake of water, which is taken to be fast, so they aren't like for like with a nonmetal's. It can take up only the case's own few waters, which it shares with any second metal, so it may still have too few. The etchant is met in hot phosphoric acid. Clusters and etchants are crossed systematically, so this needn't be a workable etch, and one step's rate isn't a film's etch rate.", "cluster_smiles": "[OH][Al:1]([OH])(<-[OH2])[SbH2:2]", "etchant_smiles": "[OH:3]P(O)(O)=O", "numbered_atoms": "1 is the centre, 2 leaves it, and 3 or an atom like it attacks. Protons on N, O, S and halogens are free to move, so the names are of the starting forms.", "total_charge": 0, "method": {"search": "A learned potential (OrbMol-v2), with a correction for the solvent that we fitted to DFT, searched at random for the complexes, intermediates and saddles, with protons passing directly or by way of the other molecules. It kept only paths on which the named etchant breaks the named bond, though a water may bind the centre too, and which leave the cluster's other bonds whole. So an attack by another of the molecules, on another bond or on a capping group may be faster. Most of that search ran on a quicker network that we taught to copy the potential, which then refined the lowest. A second search tried more of the waters on each metal, and other ways of sharing them and their protons, at the minima and saddles of the likelier paths, and a third did so again at those that then seemed to decide the barrier. DFT converged those that seemed clearly lower, and ωB97M-V chose among them. B3LYP-D4 binds each of a metal's ligands about 10 kJ/mol more weakly than ωB97M-V. That, and its liking for H₃O⁺, were then allowed for in choosing those forms, the paths and the side wells. All structures are closed shells, so no path by way of radicals, or of the solid's own electrons and holes, was searched.", "structures_and_vibrations": "B3LYP-D4 in PySCF, in a C-PCM continuum of water with SMD's radii (but at least 2 Å for metals), then converged the lowest candidates, followed each saddle downhill to both its ends by relaxations in short steps, and gave the vibrations, by differences of its forces. Its basis is def2-SVP on H to F, and def2-TZVP on heavier atoms without the main groups' f functions, with diffuse functions on N, chalcogens and halogens. Every structure, vibration and energy here is from DFT or beyond. ", "energies": "Final energies are single points by PySCF, in the def2-TZVPD basis with density fitting, in SMD's continuum of water at 25 °C, with SMD18's radii for Br and I and at least 2 Å for each metal. Elements past Kr have def2's scalar-relativistic core potentials, and there is no other relativity, no spin–orbit coupling and no counterpoise correction. The second continuum is C-PCM, with 1.2 times the van der Waals radii (1.32 Å for H, and at least 2.4 Å for metals) and no surface tensions. The values in a vacuum are on the same structures. There most ions with two or more negative charges don't bind their last electrons, which only the basis holds in. CCSD(T) is a composite estimate of its basis limit in a vacuum, with ωB97M-V's solvation energy added: Hartree–Fock in quadruple zeta, MP2's correlation extrapolated from triple and quadruple zeta (both by PySCF), and Psi4's DLPNO-CCSD(T) less its local MP2 in triple zeta, with its normal cut-offs, but for a tight one on pairs and looser ones on triples. The bases are jun-cc-pV(n+d)Z for H, B to F and Al to Cl, cc-pwCVnZ for the d block, and aug-cc-pwCVnZ less its highest diffuse shell for the heavier p block, with core potentials from Cu on. The d block's outer cores and the heavier p block's d shells are correlated, and other cores are frozen. On 14 small reactions of ours, the local approximation was 0.014 eV (0.6% of their mean size) from canonical CCSD(T) on average, and at most 0.04 eV (3%), and bound every complex a little too weakly.", "charges_and_bond_orders": "Charges, Wiberg's bond orders (both in intrinsic atomic orbitals) and frontier levels are ωB97M-V's in SMD. Atoms are numbered by their lines in that point's own structure, and angles are in degrees.", "free_energies": "A free energy adds to each method's energy the zero-point and thermal terms of a rigid rotor and harmonic oscillator, with Grimme's free-rotor entropy for soft modes, at 1 mol/L. Each state is the lowest arrangement that was found for it, with no symmetry number or entropy of conformers, so values are for one bond. Changes of conformer and of hydrogen bonds, the moves of protons away from an intermediate's centre or within the reactants' and products' complexes, and a metal's uptake of water are all taken to be fast.", "barriers_and_rates": "The barrier is the largest rise in free energy along the path, from the separate reactants, their complex, or any intermediate that is reached before that rise's top. B3LYP-D4, with estimated thermal terms, judges which minima off the path are so reached. But where such a minimum seemed deep enough to raise the barrier, and its way in lay within about 30 kJ/mol of that top, ωB97M-V at 25 °C settles it for all methods. Every method's barrier is along the path that is lowest by ωB97M-V, which needn't be its own lowest. Rates are Eyring's, with no tunnelling or recrossing. The continuum is that of pure water at 25 °C at every temperature, which is a rough stand-in for a hot or concentrated bath, and its own entropy is counted in the energy. Bringing molecules together costs a gas's entropy here, so a barrier from the separate reactants probably grows too fast with temperature, by roughly 15 kJ/mol in 100 K, and these rates give no reliable activation energy."}, "known_errors": "These calculations missed their check against measurements, in every method. On 31 measured rates of molecules in water, ωB97M-V's barriers are 13 kJ/mol (17%) off on average, which is over a hundredfold in rate. It orders 49 of 53 clearly different pairs of molecules' rates rightly, but its differences are about as far off as the measured ones are large. Against 19 etch rates of Si, Ge and their compounds, each taken as one site's barrier, it's 27 kJ/mol (30%) off, and orders only 16 of 21 clear pairs rightly, so it doesn't predict selectivities. Its 22 activation energies are 30 kJ/mol (51%) too low on average. No molecule tested an oxidation, fluoride's attack on Si, or any bond of Si or Ge but Si–O, and nothing tested HfO₂, ZrO₂, a low-k film or any III–V compound but AlN. For metals, ωB97M-V's barriers are 15 kJ/mol (29%) too low on average for eight exchanges on dissolved Al and Ga. Against nine etch rates of metals' oxides they are 44 (54%) too low, and order only 8 of 14 clear pairs rightly. In our own tests, three new searches in place of the one, with an earlier and less thorough way of following them up, moved 102 barriers by 4 kJ/mol (6%) on average, 13 of them by over 10, and by at most 26. Converging and vibrating the structures again in a triple-zeta basis on every atom moved 21 smaller cases' barriers by 1.2 kJ/mol (1.4%) on average, and by at most 4. The forces leave out the grid's response. Adding it, on a finer grid, moved 34 structures' free energies by 0.3 kJ/mol on average (0.4% of a typical barrier), and by at most 3.", "separate_reactants": {"about": "The zero of every level is the cluster alone at 1 mol/L, and the etchant together with its waters at 1 mol/L, each in the continuum. Its metal has taken up no more water there, so the other levels include any that it then binds.", "cluster": {"centre": "Al2", "centre's_charge": 1.28, "centre's_neighbours": [{"atoms": "Al2–Sb5", "group": "SbH₂, which leaves", "length_ang": 2.67, "bond_order": 0.86, "charge": -0.09}, {"atoms": "Al2–O1", "group": "OH", "length_ang": 1.747, "bond_order": 0.64, "charge": -0.99, "hydrogen_bonds_accepted": 0, "angle_from_the_leaving_atom": 115}, {"atoms": "Al2–O3", "group": "OH", "length_ang": 1.747, "bond_order": 0.65, "charge": -0.99, "hydrogen_bonds_accepted": 0, "angle_from_the_leaving_atom": 119}, {"atoms": "Al2–O4", "group": "OH₂", "length_ang": 1.916, "bond_order": 0.35, "charge": -0.7, "hydrogen_bonds_accepted": 0, "angle_from_the_leaving_atom": 108}], "highest_filled_eV": -8.032, "lowest_empty_eV": 0.6}, "etchant_with_its_waters": {"molecules": "H₃PO₄ + 3 H₂O", "highest_filled_eV": -11.023, "imaginary_modes_counted_as_real_per_cm": ["14i"]}}, "mechanism": "binding first: the metal takes a new group, beside its waters or in place of one, and the bond breaks afterwards", "lowest_path_found": [{"point": "the reactants' complex", "molecules": "AlSbH₆O₃ + H₃PO₄ + 3 H₂O", "free_energy_at_25_C_kJ_per_mol": {"ωB97M-V": -15.1, "PBE0-D3(BJ)": -29.3, "r²SCAN-D4": -28.9, "LC-ωPBE-D3(BJ)": -19.2, "ωB97M-V in C-PCM": -18.9}, "energy_without_thermal_terms_by_ωB97M-V_kJ_per_mol": -84.3, "centre": "Al2", "centre's_charge": 1.26, "centre's_neighbours": [{"atoms": "Al2–Sb5", "group": "SbH₂, which leaves", "length_ang": 2.664, "bond_order": 0.9, "charge": -0.03}, {"atoms": "Al2–O1", "group": "OH", "length_ang": 1.765, "bond_order": 0.58, "charge": -0.9, "hydrogen_bonds_accepted": 1, "angle_from_the_leaving_atom": 118}, {"atoms": "Al2–O3", "group": "OH", "length_ang": 1.783, "bond_order": 0.54, "charge": -0.88, "hydrogen_bonds_accepted": 2, "angle_from_the_leaving_atom": 113}, {"atoms": "Al2–O4", "group": "OH₂", "length_ang": 1.839, "bond_order": 0.44, "charge": -0.76, "hydrogen_bonds_accepted": 0, "angle_from_the_leaving_atom": 109}]}, {"point": "saddle 1", "what": "Between the two ends of its descents, Al2–O10 forms.", "unstable_mode_per_cm": "125i", "that_mode_mostly_changes": ["Al2–O10"], "free_energy_at_25_C_kJ_per_mol": {"ωB97M-V": 19.2, "PBE0-D3(BJ)": 10.4, "r²SCAN-D4": 9.0, "LC-ωPBE-D3(BJ)": 16.3, "ωB97M-V in C-PCM": 12.4}, "energy_without_thermal_terms_by_ωB97M-V_kJ_per_mol": -58.6, "centre": "Al2", "centre's_charge": 1.22, "centre's_neighbours": [{"atoms": "Al2–Sb5", "group": "SbH₂, which leaves", "length_ang": 2.645, "bond_order": 0.93, "charge": -0.02}, {"atoms": "Al2–O1", "group": "OH₂", "length_ang": 1.876, "bond_order": 0.41, "charge": -0.73, "hydrogen_bonds_accepted": 0, "angle_from_the_leaving_atom": 107}, {"atoms": "Al2–O3", "group": "OH", "length_ang": 1.761, "bond_order": 0.59, "charge": -0.92, "hydrogen_bonds_accepted": 1, "angle_from_the_leaving_atom": 125}, {"atoms": "Al2–O4", "group": "OH₂", "length_ang": 1.859, "bond_order": 0.42, "charge": -0.74, "hydrogen_bonds_accepted": 0, "angle_from_the_leaving_atom": 114}, {"atoms": "Al2–O10", "group": "O(P)", "length_ang": 2.617, "bond_order": 0.15, "charge": -1.04, "hydrogen_bonds_accepted": 1, "angle_from_the_leaving_atom": 84}]}, {"point": "intermediate 1", "what": "an intermediate with the bond whole, and a new group other than water on the metal", "molecules": "AlSbH₁₁PO₈ + 2 H₂O", "free_energy_at_25_C_kJ_per_mol": {"ωB97M-V": -43.7, "PBE0-D3(BJ)": -41.1, "r²SCAN-D4": -48.6, "LC-ωPBE-D3(BJ)": -44.9, "ωB97M-V in C-PCM": -43.2}, "energy_without_thermal_terms_by_ωB97M-V_kJ_per_mol": -132.4, "centre": "Al2", "centre's_charge": 1.21, "centre's_neighbours": [{"atoms": "Al2–Sb5", "group": "SbH₂, which leaves", "length_ang": 2.798, "bond_order": 0.74, "charge": -0.16}, {"atoms": "Al2–O1", "group": "OH₂", "length_ang": 1.968, "bond_order": 0.35, "charge": -0.72, "hydrogen_bonds_accepted": 0, "angle_from_the_leaving_atom": 92}, {"atoms": "Al2–O6", "group": "O(P)", "length_ang": 1.826, "bond_order": 0.48, "charge": -1.02, "hydrogen_bonds_accepted": 0, "angle_from_the_leaving_atom": 177}, {"atoms": "Al2–O11", "group": "OH₂", "length_ang": 1.993, "bond_order": 0.32, "charge": -0.69, "hydrogen_bonds_accepted": 0, "angle_from_the_leaving_atom": 91}, {"atoms": "Al2–O12", "group": "OH₂", "length_ang": 1.976, "bond_order": 0.35, "charge": -0.72, "hydrogen_bonds_accepted": 0, "angle_from_the_leaving_atom": 92}, {"atoms": "Al2–O13", "group": "OH₂", "length_ang": 1.946, "bond_order": 0.36, "charge": -0.72, "hydrogen_bonds_accepted": 0, "angle_from_the_leaving_atom": 90}]}, {"point": "saddle 2", "what": "Between the two ends of its descents, Al2–Sb5 breaks.", "unstable_mode_per_cm": "100i", "that_mode_mostly_changes": ["Al2–Sb5"], "free_energy_at_25_C_kJ_per_mol": {"ωB97M-V": -17.9, "PBE0-D3(BJ)": -14.6, "r²SCAN-D4": -25.5, "LC-ωPBE-D3(BJ)": -12.9, "ωB97M-V in C-PCM": -20.4}, "energy_without_thermal_terms_by_ωB97M-V_kJ_per_mol": -96.9, "centre": "Al2", "centre's_charge": 1.43, "centre's_neighbours": [{"atoms": "Al2–Sb5", "group": "SbH₂, which leaves", "length_ang": 3.449, "bond_order": 0.27, "charge": -0.45}, {"atoms": "Al2–O1", "group": "OH₂", "length_ang": 1.948, "bond_order": 0.35, "charge": -0.69, "hydrogen_bonds_accepted": 0, "angle_from_the_leaving_atom": 77}, {"atoms": "Al2–O3", "group": "OH₂", "length_ang": 1.869, "bond_order": 0.4, "charge": -0.73, "hydrogen_bonds_accepted": 0, "angle_from_the_leaving_atom": 165}, {"atoms": "Al2–O4", "group": "OH₂", "length_ang": 1.914, "bond_order": 0.39, "charge": -0.72, "hydrogen_bonds_accepted": 0, "angle_from_the_leaving_atom": 99}, {"atoms": "Al2–O6", "group": "O(P)", "length_ang": 1.824, "bond_order": 0.47, "charge": -1.01, "hydrogen_bonds_accepted": 0, "angle_from_the_leaving_atom": 73}, {"atoms": "Al2–O11", "group": "OH", "length_ang": 1.801, "bond_order": 0.53, "charge": -0.91, "hydrogen_bonds_accepted": 1, "angle_from_the_leaving_atom": 86}]}, {"point": "intermediate 2", "what": "an intermediate with the bond broken, and a new group other than water on the metal", "molecules": "AlH₁₁PO₉⁺ + SbH₂⁻ + H₂O", "free_energy_at_25_C_kJ_per_mol": {"ωB97M-V": -51.8, "PBE0-D3(BJ)": -46.1, "r²SCAN-D4": -61.9, "LC-ωPBE-D3(BJ)": -44.7, "ωB97M-V in C-PCM": -45.1}, "energy_without_thermal_terms_by_ωB97M-V_kJ_per_mol": -140.8, "centre": "Al2", "centre's_charge": 1.49, "centre's_neighbours": [{"atoms": "Al2–Sb5", "group": "SbH₂, which leaves", "length_ang": 4.436, "bond_order": 0, "charge": -0.46}, {"atoms": "Al2–O1", "group": "OH₂", "length_ang": 1.956, "bond_order": 0.35, "charge": -0.69, "hydrogen_bonds_accepted": 0, "angle_from_the_leaving_atom": 57}, {"atoms": "Al2–O3", "group": "OH₂", "length_ang": 1.968, "bond_order": 0.33, "charge": -0.69, "hydrogen_bonds_accepted": 0, "angle_from_the_leaving_atom": 120}, {"atoms": "Al2–O4", "group": "OH₂", "length_ang": 1.917, "bond_order": 0.37, "charge": -0.71, "hydrogen_bonds_accepted": 0, "angle_from_the_leaving_atom": 48}, {"atoms": "Al2–O6", "group": "O(P)", "length_ang": 1.805, "bond_order": 0.51, "charge": -1.03, "hydrogen_bonds_accepted": 0, "angle_from_the_leaving_atom": 133}, {"atoms": "Al2–O11", "group": "OH₂", "length_ang": 1.925, "bond_order": 0.37, "charge": -0.74, "hydrogen_bonds_accepted": 0, "angle_from_the_leaving_atom": 122}, {"atoms": "Al2–O12", "group": "OH₂", "length_ang": 1.914, "bond_order": 0.38, "charge": -0.72, "hydrogen_bonds_accepted": 0, "angle_from_the_leaving_atom": 58}]}, {"point": "saddle 3", "what": "Between the two ends of its descents, H16 moves from O4 to Sb5.", "unstable_mode_per_cm": "1275i", "that_mode_mostly_changes": ["O4–H16", "Sb5–H16"], "free_energy_at_25_C_kJ_per_mol": {"ωB97M-V": -46.3, "PBE0-D3(BJ)": -43.8, "r²SCAN-D4": -66.8, "LC-ωPBE-D3(BJ)": -41.9, "ωB97M-V in C-PCM": -44.6}, "energy_without_thermal_terms_by_ωB97M-V_kJ_per_mol": -117.1, "centre": "Al2", "centre's_charge": 1.48, "centre's_neighbours": [{"atoms": "Al2–Sb5", "group": "SbH₃, which leaves", "length_ang": 4.365, "bond_order": 0, "charge": -0.15}, {"atoms": "Al2–O1", "group": "OH₂", "length_ang": 1.972, "bond_order": 0.34, "charge": -0.69, "hydrogen_bonds_accepted": 0, "angle_from_the_leaving_atom": 61}, {"atoms": "Al2–O3", "group": "OH₂", "length_ang": 1.984, "bond_order": 0.32, "charge": -0.69, "hydrogen_bonds_accepted": 0, "angle_from_the_leaving_atom": 120}, {"atoms": "Al2–O4", "group": "OH", "length_ang": 1.846, "bond_order": 0.45, "charge": -0.83, "hydrogen_bonds_accepted": 1, "angle_from_the_leaving_atom": 43}, {"atoms": "Al2–O6", "group": "O(P)", "length_ang": 1.817, "bond_order": 0.49, "charge": -1.03, "hydrogen_bonds_accepted": 0, "angle_from_the_leaving_atom": 136}, {"atoms": "Al2–O11", "group": "OH₂", "length_ang": 1.939, "bond_order": 0.36, "charge": -0.73, "hydrogen_bonds_accepted": 0, "angle_from_the_leaving_atom": 120}, {"atoms": "Al2–O12", "group": "OH₂", "length_ang": 1.932, "bond_order": 0.37, "charge": -0.72, "hydrogen_bonds_accepted": 0, "angle_from_the_leaving_atom": 61}], "other_changing_bonds": [{"atoms": "O4–H16", "length_ang": 1.295, "bond_order": 0.34}, {"atoms": "Sb5–H16", "length_ang": 1.981, "bond_order": 0.59}]}, {"point": "the products' complex", "molecules": "AlH₁₀PO₉ + SbH₃ + H₂O", "free_energy_at_25_C_kJ_per_mol": {"ωB97M-V": -112.7, "PBE0-D3(BJ)": -93.2, "r²SCAN-D4": -113.5, "LC-ωPBE-D3(BJ)": -108.7, "ωB97M-V in C-PCM": -104.1}, "energy_without_thermal_terms_by_ωB97M-V_kJ_per_mol": -182.2, "centre": "Al2", "centre's_charge": 1.47, "centre's_neighbours": [{"atoms": "Al2–Sb5", "group": "SbH₃, which leaves", "length_ang": 4.81, "bond_order": 0, "charge": 0.35}, {"atoms": "Al2–O1", "group": "OH₂", "length_ang": 1.967, "bond_order": 0.35, "charge": -0.73, "hydrogen_bonds_accepted": 0}, {"atoms": "Al2–O3", "group": "OH₂", "length_ang": 1.981, "bond_order": 0.32, "charge": -0.69, "hydrogen_bonds_accepted": 0}, {"atoms": "Al2–O4", "group": "OH", "length_ang": 1.787, "bond_order": 0.58, "charge": -1.01, "hydrogen_bonds_accepted": 0}, {"atoms": "Al2–O6", "group": "O(P)", "length_ang": 1.821, "bond_order": 0.47, "charge": -1.03, "hydrogen_bonds_accepted": 0}, {"atoms": "Al2–O11", "group": "OH₂", "length_ang": 2.011, "bond_order": 0.31, "charge": -0.69, "hydrogen_bonds_accepted": 0}, {"atoms": "Al2–O12", "group": "OH₂", "length_ang": 1.946, "bond_order": 0.35, "charge": -0.72, "hydrogen_bonds_accepted": 0}]}], "barrier": {"at_25_C_kJ_per_mol": {"ωB97M-V": 34.3, "PBE0-D3(BJ)": 39.7, "r²SCAN-D4": 37.9, "LC-ωPBE-D3(BJ)": 35.5, "ωB97M-V in C-PCM": 31.2}, "range_over_the_methods_kJ_per_mol": 8.5, "that_range_as_percent_of_ωB97M-V's_barrier": 25, "by_ωB97M-V_it_runs": "from the reactants' complex to saddle 1", "its_parts_by_ωB97M-V_kJ_per_mol": {"energy_in_a_vacuum": -14.9, "the_continuum": 40.6, "zero_point_energy": 3.6, "thermal_enthalpy": -2.3, "minus_T_times_entropy": 7.4}, "the_same_rise_by_the_structures'_B3LYP-D4_kJ_per_mol": 41.2}, "rates": [{"celsius": 25, "barrier_by_ωB97M-V_kJ_per_mol": 34.3, "log10_of_the_rate_per_second_with_1_mol_per_L_of_etchant": {"ωB97M-V": 6.8, "PBE0-D3(BJ)": 5.8, "r²SCAN-D4": 6.1, "LC-ωPBE-D3(BJ)": 6.6, "ωB97M-V in C-PCM": 7.3}}, {"celsius": 80, "barrier_by_ωB97M-V_kJ_per_mol": 35.5, "log10_of_the_rate_per_second_with_1_mol_per_L_of_etchant": {"ωB97M-V": 7.6, "PBE0-D3(BJ)": 6.8, "r²SCAN-D4": 7.1, "LC-ωPBE-D3(BJ)": 7.4, "ωB97M-V in C-PCM": 8.1}}, {"celsius": 160, "barrier_by_ωB97M-V_kJ_per_mol": 51.7, "log10_of_the_rate_per_second_with_1_mol_per_L_of_etchant": {"ωB97M-V": 6.7, "PBE0-D3(BJ)": 7.8, "r²SCAN-D4": 8.0, "LC-ωPBE-D3(BJ)": 7.1, "ωB97M-V in C-PCM": 7.5}}], "another_path": {"mechanism": "binding first: the metal takes a new group, beside its waters or in place of one, and the bond breaks afterwards", "points": ["the reactants' complex", {"point": "saddle 4", "what": "Between the two ends of its descents, Al2–O6 forms.", "unstable_mode_per_cm": "49i", "that_mode_mostly_changes": ["Al2–O6"], "free_energy_at_25_C_kJ_per_mol": {"ωB97M-V": 21.0, "PBE0-D3(BJ)": 24.1, "r²SCAN-D4": 17.0, "LC-ωPBE-D3(BJ)": 20.8, "ωB97M-V in C-PCM": 22.9}, "energy_without_thermal_terms_by_ωB97M-V_kJ_per_mol": -64.0, "centre": "Al2", "centre's_charge": 1.21, "centre's_neighbours": [{"atoms": "Al2–Sb5", "group": "SbH₂, which leaves", "length_ang": 2.716, "bond_order": 0.8, "charge": -0.13}, {"atoms": "Al2–O1", "group": "OH₂", "length_ang": 1.917, "bond_order": 0.39, "charge": -0.74, "hydrogen_bonds_accepted": 0, "angle_from_the_leaving_atom": 99}, {"atoms": "Al2–O3", "group": "OH", "length_ang": 1.807, "bond_order": 0.55, "charge": -0.92, "hydrogen_bonds_accepted": 1, "angle_from_the_leaving_atom": 104}, {"atoms": "Al2–O4", "group": "OH₂", "length_ang": 1.971, "bond_order": 0.35, "charge": -0.71, "hydrogen_bonds_accepted": 0, "angle_from_the_leaving_atom": 98}, {"atoms": "Al2–O6", "group": "OH(P)", "length_ang": 2.553, "bond_order": 0.15, "charge": -0.84, "hydrogen_bonds_accepted": 0, "angle_from_the_leaving_atom": 173}, {"atoms": "Al2–O13", "group": "OH₂", "length_ang": 1.957, "bond_order": 0.35, "charge": -0.71, "hydrogen_bonds_accepted": 0, "angle_from_the_leaving_atom": 97}]}, {"point": "intermediate 3", "what": "an intermediate with the bond whole, and a new group other than water on the metal", "molecules": "AlSbH₁₁PO₈ + 2 H₂O", "free_energy_at_25_C_kJ_per_mol": {"ωB97M-V": 6.0, "PBE0-D3(BJ)": 8.6, "r²SCAN-D4": -0.9, "LC-ωPBE-D3(BJ)": 4.1, "ωB97M-V in C-PCM": 18.3}, "energy_without_thermal_terms_by_ωB97M-V_kJ_per_mol": -83.3, "centre": "Al2", "centre's_charge": 1.2, "centre's_neighbours": [{"atoms": "Al2–Sb5", "group": "SbH₂, which leaves", "length_ang": 2.741, "bond_order": 0.8, "charge": -0.12}, {"atoms": "Al2–O1", "group": "OH₂", "length_ang": 1.95, "bond_order": 0.37, "charge": -0.73, "hydrogen_bonds_accepted": 0, "angle_from_the_leaving_atom": 95}, {"atoms": "Al2–O4", "group": "OH₂", "length_ang": 1.965, "bond_order": 0.36, "charge": -0.72, "hydrogen_bonds_accepted": 0, "angle_from_the_leaving_atom": 93}, {"atoms": "Al2–O6", "group": "OH(P)", "length_ang": 1.947, "bond_order": 0.36, "charge": -0.83, "hydrogen_bonds_accepted": 0, "angle_from_the_leaving_atom": 178}, {"atoms": "Al2–O11", "group": "OH₂", "length_ang": 1.955, "bond_order": 0.36, "charge": -0.72, "hydrogen_bonds_accepted": 0, "angle_from_the_leaving_atom": 97}, {"atoms": "Al2–O12", "group": "OH₂", "length_ang": 1.965, "bond_order": 0.35, "charge": -0.7, "hydrogen_bonds_accepted": 0, "angle_from_the_leaving_atom": 92}]}, {"point": "saddle 5", "what": "Between the two ends of its descents, H20 moves from O6 to O11 and H23 moves from O11 to O12.", "unstable_mode_per_cm": "719i", "that_mode_mostly_changes": ["O11–H20", "O6–H20"], "free_energy_at_25_C_kJ_per_mol": {"ωB97M-V": 9.8, "PBE0-D3(BJ)": 6.2, "r²SCAN-D4": -4.7, "LC-ωPBE-D3(BJ)": 4.1, "ωB97M-V in C-PCM": 5.2}, "energy_without_thermal_terms_by_ωB97M-V_kJ_per_mol": -68.3, "centre": "Al2", "centre's_charge": 1.22, "centre's_neighbours": [{"atoms": "Al2–Sb5", "group": "SbH₂, which leaves", "length_ang": 2.781, "bond_order": 0.73, "charge": -0.17}, {"atoms": "Al2–O1", "group": "OH₂", "length_ang": 1.973, "bond_order": 0.35, "charge": -0.73, "hydrogen_bonds_accepted": 0, "angle_from_the_leaving_atom": 93}, {"atoms": "Al2–O3", "group": "OH₂", "length_ang": 1.947, "bond_order": 0.36, "charge": -0.72, "hydrogen_bonds_accepted": 0, "angle_from_the_leaving_atom": 177}, {"atoms": "Al2–O4", "group": "OH₂", "length_ang": 2.01, "bond_order": 0.32, "charge": -0.69, "hydrogen_bonds_accepted": 0, "angle_from_the_leaving_atom": 93}, {"atoms": "Al2–O6", "group": "OH(P)", "length_ang": 1.991, "bond_order": 0.35, "charge": -0.89, "hydrogen_bonds_accepted": 0, "angle_from_the_leaving_atom": 91}, {"atoms": "Al2–O12", "group": "OH", "length_ang": 1.835, "bond_order": 0.5, "charge": -0.92, "hydrogen_bonds_accepted": 1, "angle_from_the_leaving_atom": 92}], "other_changing_bonds": [{"atoms": "O6–H20", "length_ang": 1.186, "bond_order": 0.43}, {"atoms": "O11–H20", "length_ang": 1.234, "bond_order": 0.39}, {"atoms": "O11–H23", "length_ang": 1.039, "bond_order": 0.64}, {"atoms": "O12–H23", "length_ang": 1.517, "bond_order": 0.2}]}, "intermediate 1", "saddle 2", "intermediate 2", "saddle 3", "the products' complex"], "barrier_at_25_C_kJ_per_mol": {"ωB97M-V": 36.1, "PBE0-D3(BJ)": 53.4, "r²SCAN-D4": 45.9, "LC-ωPBE-D3(BJ)": 40.0, "ωB97M-V in C-PCM": 41.7}}, "net_reaction": {"about": "That bond's reaction with the neutral reagent, between separate molecules in the continuum with no explicit water, each at 1 mol/L but for water, which is pure. Against eight measured equilibria, ωB97M-V's net reactions are 28 kJ/mol (109%) too favourable for the four in which HF replaces a borate's OH, and 6 (47%) off on average for the rest.", "smiles": "O=P(O)(O)O + [OH][Al]([OH])(<-[OH2])[SbH2] >> O=P(O)(O)[O][Al]([OH])([OH])<-[OH2] + [SbH3]", "free_energy_at_25_C_kJ_per_mol": {"ωB97M-V": -124.5, "PBE0-D3(BJ)": -113.1, "r²SCAN-D4": -126.6, "LC-ωPBE-D3(BJ)": -118.7, "CCSD(T)": -123.0, "ωB97M-V in C-PCM": -128.1}, "energy_without_thermal_terms_by_ωB97M-V_kJ_per_mol": -130.8}, "starts_in_the_search": 9218, "series": ["Al(OH)₂(H₂O) bound to an element of group V, in which what changes is the group that leaves", "M(OH)₂(H₂O)–SbH₂, in which what changes is the element M", "Al(OH)₂(H₂O)–SbH₂ with each etchant"], "structures_ang": {"the separate cluster": ["O 2.089 0.196 0.515", "Al 0.450 0.188 -0.092", "O 0.318 0.908 -1.678", "O -0.351 1.629 0.884", "Sb -0.935 -2.030 0.450", "H 2.297 -0.392 1.254", "H 0.260 0.312 -2.437", "H -1.242 1.931 0.632", "H -0.315 1.627 1.857", "H -0.281 -2.863 -0.909", "H -2.290 -1.507 -0.477"], "the reactants' complex": ["O 0.545 0.371 -1.925", "Al -0.169 -0.915 -0.949", "O -1.295 0.005 0.082", "O 1.212 -1.536 0.094", "Sb -1.317 -2.963 -2.207", "O -0.687 3.725 0.595", "P -1.025 3.408 -0.919", "O -2.098 2.253 -0.939", "O -1.530 4.632 -1.579", "O 0.282 2.843 -1.571", "O 2.316 0.153 1.716", "O 0.857 -3.966 1.022", "O -0.035 1.533 1.916", "H 1.254 0.165 -2.550", "H -2.031 -0.488 0.476", "H 1.691 -0.901 0.731", "H 1.123 -2.447 0.515", "H 0.176 -3.799 -2.400", "H -1.626 -3.786 -0.723", "H -0.403 2.929 1.145", "H -1.813 1.360 -0.540", "H 0.379 1.813 -1.707", "H 1.548 0.761 1.857", "H 2.998 0.691 1.284", "H 0.574 -4.005 1.950", "H 0.066 -4.216 0.511", "H -0.456 1.478 2.788", "H -0.537 0.902 1.329"], "saddle 1": ["O 1.434 -2.390 -0.246", "Al 0.023 -1.284 -0.798", "O -0.749 -1.012 0.762", "O 1.055 0.199 -1.239", "Sb -1.108 -2.465 -2.877", "O -2.645 0.719 0.651", "P -2.198 1.635 -0.573", "O -3.596 2.077 -1.234", "O -1.560 2.907 -0.095", "O -1.401 0.784 -1.537", "O 2.912 -1.320 1.541", "O 2.315 1.233 0.768", "O 0.320 2.636 1.830", "H 2.057 -2.018 0.486", "H -0.820 -1.763 1.367", "H 0.351 0.849 -1.496", "H 1.609 0.625 -0.498", "H -0.763 -4.050 -2.296", "H -2.647 -2.475 -2.107", "H -1.961 -0.021 0.797", "H -4.094 1.342 -1.630", "H 1.976 -2.842 -0.913", "H 2.731 -0.358 1.396", "H 2.602 -1.515 2.439", "H 1.596 1.775 1.210", "H 3.053 1.839 0.598", "H -0.386 2.734 1.135", "H -0.106 2.160 2.558"], "intermediate 1": ["O -0.203 -0.531 -1.594", "Al -0.260 0.888 -0.231", "O -2.023 -2.501 0.595", "O 3.683 0.455 -0.410", "Sb -1.686 2.587 -1.937", "O 0.706 -0.139 0.929", "P 1.274 -1.576 1.026", "O 0.611 -2.447 -0.043", "O 0.830 -2.130 2.480", "O 2.778 -1.592 1.046", "O -0.280 2.268 1.206", "O -1.927 0.135 0.514", "O 1.409 1.639 -0.893", "H -1.027 -0.694 -2.079", "H -2.573 -2.880 -0.108", "H 3.416 -0.343 0.129", "H 4.088 0.098 -1.215", "H -2.218 3.660 -0.692", "H -3.167 1.703 -1.837", "H -2.013 -0.871 0.544", "H -0.265 1.939 2.121", "H -1.084 -2.644 0.307", "H -0.998 2.923 1.151", "H -0.133 -2.202 2.587", "H 0.072 -1.401 -1.154", "H -2.730 0.469 0.079", "H 2.295 1.169 -0.736", "H 1.425 2.021 -1.784"], "saddle 2": ["O 0.928 1.320 1.054", "Al 0.229 0.344 -0.479", "O 1.890 0.151 -1.314", "O -0.047 2.077 -1.246", "Sb -2.409 0.303 1.742", "O 0.436 -1.144 0.554", "P 0.070 -2.632 0.440", "O -1.028 -2.751 -0.681", "O -0.630 -3.081 1.801", "O 1.234 -3.540 0.228", "O -0.908 -0.442 -1.635", "O 3.072 -2.129 -1.209", "O -1.393 3.561 0.380", "H 1.154 2.261 0.952", "H 2.070 0.578 -2.166", "H -0.421 2.086 -2.142", "H -0.574 2.747 -0.690", "H -1.226 0.522 2.993", "H -3.362 1.584 2.413", "H 2.472 -2.710 -0.671", "H 2.380 -0.749 -1.283", "H -1.715 0.033 -1.875", "H -1.119 -1.834 -1.176", "H -1.406 -2.539 2.049", "H 0.329 1.266 1.829", "H 3.901 -2.077 -0.708", "H -2.159 4.025 0.005", "H -1.771 2.769 0.834"], "intermediate 2": ["O -0.910 0.674 -1.592", "Al -0.093 0.716 0.185", "O 0.644 2.494 -0.223", "O -1.680 1.632 0.748", "Sb -4.404 -0.085 -0.489", "O 1.411 -0.023 -0.486", "P 2.742 -0.590 0.086", "O 3.911 0.024 -0.850", "O 2.837 -2.079 -0.110", "O 2.930 -0.077 1.507", "O 0.640 0.905 1.955", "O -0.899 -0.957 0.646", "O 0.381 -3.133 0.006", "H -1.862 0.425 -1.649", "H 1.355 2.531 -0.884", "H -2.572 1.214 0.467", "H -1.764 1.868 1.687", "H -3.635 -1.572 -0.027", "H -3.576 -0.155 -2.016", "H -1.855 -1.059 0.451", "H 3.998 0.989 -0.773", "H 0.167 0.444 2.666", "H 1.605 0.537 1.940", "H 0.035 3.226 -0.418", "H -0.439 0.125 -2.241", "H -0.430 -1.815 0.370", "H 0.140 -3.451 -0.878", "H 1.322 -2.806 -0.077"], "saddle 3": ["O -0.847 0.624 -1.630", "Al -0.108 0.737 0.194", "O 0.679 2.501 -0.258", "O -1.672 1.599 0.664", "Sb -4.391 0.066 -0.318", "O 1.418 -0.011 -0.448", "P 2.741 -0.588 0.125", "O 3.924 0.054 -0.778", "O 2.847 -2.072 -0.113", "O 2.913 -0.118 1.563", "O 0.640 0.937 1.972", "O -0.854 -0.985 0.655", "O 0.401 -3.142 -0.122", "H -1.799 0.407 -1.717", "H 1.375 2.515 -0.936", "H -2.784 1.033 0.320", "H -1.782 1.835 1.597", "H -3.737 -1.466 0.157", "H -3.705 -0.129 -1.898", "H -1.815 -1.096 0.526", "H 4.004 1.017 -0.676", "H 0.143 0.517 2.692", "H 1.586 0.535 1.976", "H 0.074 3.235 -0.454", "H -0.370 0.023 -2.226", "H -0.400 -1.828 0.325", "H 0.176 -3.392 -1.031", "H 1.343 -2.808 -0.163"], "the products' complex": ["O -1.097 -0.554 2.449", "Al -1.363 0.324 0.709", "O -1.587 1.099 -1.100", "O -2.852 1.182 1.199", "Sb 1.371 0.282 -3.249", "O 0.076 -0.555 0.021", "P 1.217 -1.494 0.480", "O 1.108 -2.809 -0.467", "O 0.946 -2.008 1.882", "O 2.562 -0.845 0.246", "O -2.464 -1.237 0.078", "O -0.185 1.765 1.276", "O 2.257 1.804 0.337", "H -0.322 -1.212 2.383", "H -1.904 2.015 -1.165", "H 1.694 -1.403 -3.183", "H -2.988 1.288 2.149", "H 1.691 0.329 -4.937", "H 2.998 0.671 -2.872", "H 0.757 1.829 0.912", "H 1.322 -2.618 -1.396", "H -2.019 -2.098 0.025", "H -3.317 -1.386 0.518", "H -0.822 1.018 -1.704", "H -1.858 -1.033 2.813", "H -0.556 2.660 1.324", "H 2.449 0.822 0.294", "H 2.887 2.162 0.979"], "saddle 4": ["O -0.198 -0.270 1.958", "Al -0.060 -0.934 0.164", "O 1.724 -1.142 0.372", "O 0.032 -0.959 -1.805", "Sb -1.074 -3.425 0.545", "O 0.606 1.510 -0.157", "P 1.793 2.086 0.793", "O 2.183 3.473 0.417", "O 1.268 1.828 2.189", "O 3.003 1.095 0.470", "O 0.917 1.354 -2.826", "O -2.860 0.361 2.200", "O -1.755 -0.025 -0.194", "H -1.109 -0.065 2.270", "H 2.127 -1.720 -0.290", "H -3.529 -0.251 2.547", "H 0.351 1.849 -3.441", "H 0.092 -4.217 -0.450", "H -2.189 -3.354 -0.768", "H 0.501 -1.728 -2.170", "H 0.374 0.554 2.159", "H 2.632 0.144 0.441", "H 1.811 1.390 -3.202", "H -2.312 -0.423 -0.884", "H -3.137 1.246 2.484", "H 0.372 -0.157 -2.289", "H -2.334 0.157 0.594", "H 0.769 1.625 -1.127"], "intermediate 3": ["O -0.313 -0.951 2.222", "Al -0.660 -0.721 0.317", "O 2.838 -0.850 -0.850", "O -1.783 0.826 0.772", "Sb -2.809 -2.421 0.256", "O 0.900 0.442 0.383", "P 1.150 1.805 1.370", "O -0.015 2.696 0.925", "O 0.948 1.232 2.765", "O 2.520 2.301 1.030", "O -0.727 -0.205 -1.568", "O 0.604 -2.167 -0.099", "O -0.430 2.395 -1.771", "H -1.089 -1.129 2.778", "H 3.691 -0.974 -0.403", "H -1.250 1.689 0.853", "H -0.613 0.790 -1.727", "H -2.099 -3.519 -0.870", "H -3.601 -1.578 -1.025", "H -2.514 0.993 0.155", "H 0.167 -0.134 2.607", "H 3.048 -0.640 -1.774", "H -1.532 -0.486 -2.034", "H -0.220 2.618 -0.827", "H 1.485 -1.915 -0.475", "H 0.240 -2.882 -0.647", "H 0.348 2.668 -2.281", "H 1.719 0.115 -0.084"], "saddle 5": ["O 0.197 -2.153 -0.269", "Al 0.349 -0.498 0.793", "O 1.926 -0.163 -0.298", "O 1.595 -1.555 1.964", "Sb -1.872 -1.139 2.340", "O -0.800 0.413 -0.554", "P -1.140 0.196 -2.103", "O -2.729 0.427 -2.189", "O -0.798 -1.233 -2.436", "O -0.528 1.292 -2.920", "O -1.094 2.507 0.578", "O 0.621 1.074 1.700", "O 1.792 2.004 -1.733", "H -0.390 -2.806 0.148", "H 1.927 0.679 -0.863", "H 1.196 -1.800 2.818", "H 2.455 -1.149 2.168", "H -2.098 -2.745 1.742", "H -1.002 -1.748 3.705", "H -1.065 1.477 -0.102", "H -3.250 -0.257 -1.735", "H -0.202 -1.941 -1.182", "H -0.375 2.109 1.212", "H -1.927 2.539 1.076", "H 1.517 1.438 1.646", "H 2.236 -0.886 -0.866", "H 2.497 2.099 -2.391", "H 0.964 1.820 -2.252"]}, "run_times": ["search by a learned potential (OrbMol-v2) plus a model of solvation (28 atoms): 849 s on 32 vCPUs (AMD EPYC).", "convergence of saddles, with the descents to their ends, by B3LYP-D4 in C-PCM water, in PySCF, 10 runs (28 atoms): 501 to 1,449 s each on 16 vCPUs (AMD EPYC, Intel Xeon).", "relaxation of the lowest candidates by B3LYP-D4 in C-PCM water, in PySCF, 12 runs (28 atoms): 70 to 1,761 s each on 16 vCPUs (AMD EPYC, Intel Xeon).", "search by a learned potential (OrbMol-v2) plus a model of solvation, 6 runs (11 to 28 atoms): 68 to 2,554 s each on 16 vCPUs (AMD EPYC, Intel Xeon).", "vibrations by B3LYP-D4 in C-PCM water, in PySCF, 16 runs (28 atoms): 555 to 1,538 s each on 32 vCPUs (AMD EPYC, Intel Xeon).", "def2-TZVPD single points in PySCF, in four functionals in SMD water, and in ωB97M-V also in C-PCM and a vacuum, 18 runs (28 atoms): 614 to 1,080 s each on 8 vCPUs (AMD EPYC, Intel Xeon).", "relaxation of the lowest candidates by B3LYP-D4 in C-PCM water, in PySCF, 5 runs (4 to 17 atoms): 12 to 276 s each on 4 vCPUs (AMD EPYC, Intel Xeon).", "vibrations by B3LYP-D4 in C-PCM water, in PySCF, 3 runs (4 to 11 atoms): 13 to 202 s each on 4 vCPUs (AMD EPYC).", "vibrations by B3LYP-D4 in C-PCM water, in PySCF, 3 runs (15 to 17 atoms): 205 to 213 s each on 16 vCPUs (AMD EPYC).", "def2-TZVPD single points in PySCF, in four functionals in SMD water, and in ωB97M-V also in C-PCM and a vacuum, 6 runs (4 to 17 atoms): 24 to 301 s each on 4 vCPUs (AMD EPYC, Intel Xeon).", "search by a learned potential (OrbMol-v2) plus a model of solvation, 2 runs (4 to 8 atoms): 12 to 161 s each on 4 vCPUs (AMD EPYC).", "relaxation of the lowest candidates by B3LYP-D4 in C-PCM water, in PySCF (15 atoms): 295 s on 8 vCPUs (AMD EPYC)."]}